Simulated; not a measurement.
{"formula": "HoAl3Cl12", "space_group": "P3_112", "property": "effective masses", "method": {"name": "r²SCAN+rVV10 without spin–orbit coupling or phonons, as the bare bands' conductivity masses, averaged over each edge's carriers at 300 K", "program": "Our DFT code and BoltzTraP2 26.3.1"}, "notes": ["A carrier's mass is the harmonic mean over directions.", "The distance to the next band is the least at one k-point, among the states within 0.1 eV of the edge.", "A density-of-states mass gives the effective density of states at 300 K, and can lie under the conductivity mass where a band isn't parabolic.", "Real 4f levels, which are left out, can lie within the gap, and then take the place of a band edge.", "Values are capped at 50 mₑ. A heavier mass is only rough, and the interpolation's noise can make it far too light.", "The remaining notes are on the crystal's structure and ground state.", "Ho is calculated as trivalent, with its 4f electrons held in the core, so their moment and levels are left out. Its PAW file is pslibrary's, regenerated with an added f projector that was set by agreement with VASP.", "The gap in r²SCAN+rVV10 is usually too narrow, but the 4f levels that are left out, above all Pr's and Tb's, can really lie inside a wide gap, and make the real one narrower still."], "caution": "Some of these results are doubtful; see the notes after them.", "values": {"electron_mass_mₑ": "over 50", "electron_masses_by_direction_mₑ": {"in the ab plane": "over 50", "along c": 27}, "electron_density_of_states_mass_mₑ": 12, "effective_density_of_conduction_states_at_300_K_per_cm3": 1.1e+21, "conduction_bottom_at": "Γ", "distance_to_the_next_conduction_band_eV": 0.0, "hole_mass_mₑ": 37, "hole_masses_by_direction_mₑ": {"in the ab plane": 29, "along c": "over 50"}, "hole_density_of_states_mass_mₑ": 14, "effective_density_of_valence_states_at_300_K_per_cm3": 1.3e+21, "valence_top_at": "Γ", "distance_to_the_next_valence_band_eV": 0.0}, "structure": {"cell": {"a": 10.323, "c": 15.286}, "sites": [["Ho", "3a", 0.1686, 0.8314, "1/3"], ["Al", "3b", 0.9291, 0.0709, "5/6"], ["Al", "6c", 0.0308, 0.4443, 0.2655], ["Cl", "6c", 0.0086, 0.1753, 0.5149], ["Cl", "6c", 0.0207, 0.4762, 0.6087], ["Cl", "6c", 0.1595, 0.3412, 0.2849], ["Cl", "6c", 0.1621, 0.5019, 0.8038], ["Cl", "6c", 0.2786, 0.1288, 0.3847], ["Cl", "6c", 0.5011, 0.1805, 0.8751]], "relaxed_in": "r²SCAN+rVV10", "starting_structure": "a calculated one from the Materials Project"}, "ground_state": {"method": "r²SCAN+rVV10", "program": "our DFT code", "energy_above_hull_meV_per_atom": 37, "magnetic_order_without_4f_moments": "none"}, "notes_on_the_results": {"notes": ["Electrons, whose edge lies at Γ: 130 mₑ in the ab plane and 26.7 along c, with a harmonic mean of 57. Their density-of-states mass, with all bands and valleys, is 12.2 mₑ. At the edge's own wavevector, the next band lies 0.06 eV higher. Among the states within 0.1 eV of the edge, that vertical distance falls to zero.", "Holes, whose edge lies at Γ: 28.7 mₑ in the ab plane and 93 along c, with a harmonic mean of 37.3. Their density-of-states mass, with all bands and valleys, is 13.9 mₑ. At the edge's own wavevector, the next band lies 0.03 eV lower. Among the states within 0.1 eV of the edge, that vertical distance falls to zero.", "The interpolation failed our checks on a uniform k-mesh of 48 points, so these masses are from one of 144, with any finer points near the band edges.", "A check of the slopes at some points suggests that the interpolation makes the holes about 12% too heavy."], "on_the_method": {"known_error": "We have no test on bands as narrow as its electrons' and holes', whose masses depend strongly on the functional, and whose real carriers often hop as small polarons."}}, "run_times": {"this_property": ["Our DFT code, r²SCAN+rVV10 single point with band energies, 8 runs (48 atoms, 12 k-points): from 22 s (bands at 9 k-points) to 5.2 min (bands at 320 k-points) on 16 vCPUs (AMD EPYC), summing to 24 min.", "BoltzTraP2, band interpolation and Boltzmann transport, 2 runs (48 atoms, 18 bands): 4 s (30 irreducible k-points) and 4 s (92 irreducible k-points) on 4 vCPUs (AMD EPYC).", "Together these used 6.3 vCPU-hours."]}}